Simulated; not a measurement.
{"formula": "BP", "space_group": "F-43m", "property": "sound speeds, the Debye temperature, and rough estimates of the thermal conductivity", "method": {"name": "Christoffel's equation for sound, starting from the crystal as relaxed in BEEF-vdW", "program": "VASP 6.6.1", "run_in": "BEEF-vdW", "by_quantity": ["Debye temperature, longitudinal speed of sound, transverse speed of sound: BEEF-vdW, from the elastic constants"], "in_general": "The elastic constants, from strained cells in the ground state's own method, give the speeds and the Debye temperature. Cahill's model gives the conductivity of a glass, and Slack's formula a rough one for the crystal, with no scattering calculated and the anharmonicity guessed from Poisson's ratio. In our test on 51 measured crystals, with r²SCAN's elastic constants, Slack's was typically off by a factor of 2.6, either way. The ground state's own program gives the stresses. Our own scripts fit the elastic constants to them, and apply the published formulas."}, "values": {"longitudinal_sound_speed_of_a_polycrystal_in_km/s": 11.36, "shear_sound_speed_of_a_polycrystal_in_km/s": 7.47, "Debye_mean_of_the_sound_speeds_in_km/s": 8.16, "highest_sound_speed_in_any_direction_in_km/s": 11.8, "lowest_sound_speed_in_any_direction_in_km/s": 6.79, "acoustic_impedance_of_a_polycrystal_in_MRayl": 33.5, "Debye_temperature_from_the_elastic_constants_in_K": 1068, "least_lattice_thermal_conductivity_at_300_K_by_Cahill's_model_in_W/(m_K)": 1.64, "lattice_thermal_conductivity_at_300_K_by_Slack's_formula_in_W/(m_K)": 396.8}, "structure": {"cell": {"a": 4.548}, "sites": [["B", "4a", 0, 0, 0], ["P", "4c", 0.25, 0.25, 0.25]], "relaxed_in": "BEEF-vdW", "starting_structure": "a measured one from the Crystallography Open Database"}, "notes_on_the_results": {"notes": ["Sound, from the elastic constants by VASP's BEEF-vdW: in a polycrystal 11.36 km/s lengthwise and 7.47 in shear, from a bulk modulus of 161 GPa, a shear modulus of 165 GPa and a density of 2.95 g/cm³. Its acoustic impedance is 33.5 MRayl.", "The three waves' speeds in km/s are 10.77, 7.97 and 7.97 along a. Over all directions they range from 6.79 to 11.80.", "Debye temperature: 1068 K, from a mean speed of 8.16 km/s, which is over the single crystal's directions and weights the slowest waves most.", "Cahill's model gives 1.64 W/(m K) at 300 K for the conductivity that its lattice would have as a glass, which is roughly the least that it could have.", "Slack's formula gives 400 W/(m K) at 300 K, for 2 atoms in the primitive cell and a Grüneisen parameter of 1.02, which is only guessed from Poisson's ratio, 0.12. No scattering of phonons was calculated."]}, "run_times": {"this_calculation": ["The learned potential PET-OMat, finite-difference Hessian to precondition DFT's relaxation, 2 runs (2 atoms): 10 s each on 4 vCPUs (AMD EPYC).", "VASP, BEEF-vdW relaxation in a fixed cell for the elastic constants, 2 runs (2 atoms, 9×9×9 k-mesh, 2 steps): 16 to 18 s each on 16 vCPUs (AMD EPYC).", "Together these used 10 vCPU-minutes."]}}